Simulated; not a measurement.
{"formula": "YZr5", "space_group": "Amm2", "property": "orbital make-up of the electronic states", "method": {"name": "r²SCAN, with Löwdin's projections of the states", "program": "our DFT code", "known_error": "In our tests on 61 crystals, our DFT code and VASP agreed within 0.05 eV on a centre and 1 point on a share nine times in ten, but another choice of orbitals often changes a share by 10 to 60% of itself, and typically moves a centre by 0.1 eV, or by 0.3 for an early metal's d and 0.7 for a metal's p."}, "notes": ["Our DFT code projects the states on free atoms' orbitals, made orthogonal by Löwdin's method, and our own script averages over energy, so counts and shares are approximate.", "A shell's centre is the mean energy of the middle 80% of its filled states, over all its element's atoms, and its marks are the means around their 10% and 90% points. Its count includes its share of the bonds, so a formally empty shell has one too.", "Energies are from the Fermi level, and states are counted down to −17 eV. A shell may have gaps between its marks, so its centre is a mean and needn't be a level. Weight in a distant band can pull a mark far out, and the centre too.", "Densities of states are of both spins, and are converged to about 5%, except beside narrow peaks and in dips. Those at the Fermi level are averaged over about 0.1 eV, so beside a steep edge they take in its tail.", "The rest of the states lies in shells that aren't named, such as most elements' outer s, or in no orbital, as between the atoms. Most metals' empty p shells aren't projected on, so their neighbours' counts and shares take in part of that weight.", "The d shell of Y is wide enough to take in part of the neighbours' states, so its weight in the filled states and at the Fermi level can be too high."], "caution": "The crystal's structure or ground state is in some doubt; see the notes after the results.", "values": {"filled_shells": {"Y 4d": {"electrons_per_atom": 2.2, "centre_eV": -1.32, "lower_mark_eV": -2.6, "upper_mark_eV": -0.3}, "Zr 4d": {"electrons_per_atom": 3.1, "centre_eV": -1.36, "lower_mark_eV": -2.6, "upper_mark_eV": -0.4}}, "states_at_the_fermi_level_per_eV_per_atom": 0.64, "mean_states_per_eV_per_atom_in_ranges_from_the_fermi_level": {"−1.5 to 0 eV": 1.21, "−0.3 to 0 eV": 0.77, "0 to 0.3 eV": 0.8, "0 to 1.5 eV": 1.44}, "shares_at_the_fermi_level_percent": {"Zr 4d": 77, "Y 4d": 11, "the rest": 11}, "states_at_the_fermi_level_per_eV_per_atom_of_its_element": {"Y 4d": 0.43, "Zr 4d": 0.6}}, "structure": {"cell": {"a": 5.208, "b": 3.293, "c": 17.276}, "sites": [["Y", "2a", 0, 0, 0], ["Zr", "2a", 0, 0, 0.3287], ["Zr", "2a", 0, 0, 0.6705], ["Zr", "2b", 0.5, 0, 0.223], ["Zr", "2b", 0.5, 0, 0.563], ["Zr", "2b", 0.5, 0, 0.8857]], "relaxed_in": "r²SCAN", "starting_structure": "a calculated one from the Alexandria database"}, "ground_state": {"method": "r²SCAN", "program": "our DFT code", "energy_above_hull_meV_per_atom": 59, "magnetic_order": "none"}, "notes_on_the_results": {"notes": ["Within 1.5 eV of the Fermi level the density of states, per eV and atom and averaged over about 0.1 eV, is highest (1.79) at +1.25 eV. Within 1.5 eV of the Fermi level it is lowest (0.64) at −0.05 eV.", "The remaining notes are on the crystal's structure and ground state.", "Another structure of this formula, one from OQMD in space group P-62m, lies 11 meV per atom below the crystal."]}, "run_times": {"this_property": ["Our DFT code, r²SCAN single point with density of states (6 atoms, 847 k-points, 5,200-point k-mesh for the density of states): 40 s on 16 vCPUs (AMD EPYC)."]}}